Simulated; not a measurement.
{"formula": "Na2CdCl4", "space_group": "Pbam", "property": "orbital make-up of the electronic states", "method": {"name": "r²SCAN, with Löwdin's projections of the states", "program": "our DFT code", "known_error": "In our tests on 61 crystals, our DFT code and VASP agreed within 0.05 eV on a centre and 1 point on a share nine times in ten, but another choice of orbitals often changes a share by 10 to 60% of itself, and typically moves a centre by 0.1 eV, or by 0.3 for an early metal's d and 0.7 for a metal's p."}, "notes": ["Our DFT code projects the states on free atoms' orbitals, made orthogonal by Löwdin's method, and our own script averages over energy, so counts and shares are approximate.", "A shell's centre is the mean energy of the middle 80% of its filled states, over all its element's atoms, and its marks are the means around their 10% and 90% points. Its count includes its share of the bonds, so a formally empty shell has one too.", "In our tests against measurement (in arXiv:1505.05245 and arXiv:2007.11150), r²SCAN put the d states of Zn and Cd 1.6 to 3.2 eV too high.", "Energies are from the valence-band top, and states are counted down to −17 eV. A shell may have gaps between its marks, so its centre is a mean and needn't be a level. Weight in a distant band can pull a mark far out, and the centre too.", "The shares of the highest filled and the lowest empty state are means over any states that are degenerate with them. Those within 0.3 eV can differ, since a flatter band nearby can outweigh that state.", "The remaining notes are on the crystal's structure and ground state.", "The gap of a halide in r²SCAN is typically 25 to 35% too narrow, by our tests."], "caution": "Some of these results are doubtful; see the notes after them.", "structure": {"cell": {"a": 7.002, "b": 11.986, "c": 3.928}, "sites": [["Na", "4g", 0.0877, 0.3178, 0], ["Cd", "2b", 0, 0, 0.5], ["Cl", "4g", 0.2478, 0.0434, 0], ["Cl", "4h", 0.1254, 0.7964, 0.5]], "relaxed_in": "r²SCAN", "starting_structure": "a calculated one from the Materials Project"}, "values": {"filled_shells": {"Cd 4d": {"electrons_per_atom": 10.0, "centre_eV": -6.31, "lower_mark_eV": -6.5, "upper_mark_eV": -5.9}, "Cl 3p": {"electrons_per_atom": 5.7, "centre_eV": -1.2, "lower_mark_eV": -2.6, "upper_mark_eV": -0.3}}, "shares_within_0.3_eV_of_the_valence_band_top_percent": {"Cl 3p": 94, "Cd 4d": 5, "the rest": 1}, "shares_within_0.3_eV_of_the_conduction_band_bottom_percent": {"Cl 3p": 14, "the rest": 86}, "shares_of_the_highest_filled_state_percent": {"Cl 3p": 94, "Cd 4d": 5, "the rest": 1}, "shares_of_the_lowest_empty_state_percent": {"Cl 3p": 10, "the rest": 90}}, "ground_state": {"method": "r²SCAN", "program": "our DFT code", "energy_above_hull_meV_per_atom": 5, "magnetic_order": "none"}, "notes_on_the_results": {"notes": ["The rest of the states lies in shells that aren't named, such as most elements' outer s, or in no orbital, as between the atoms. At the conduction-band bottom it is so large that the named shells are a poor description. Most metals' empty p shells aren't projected on, so their neighbours' counts and shares take in part of that weight.", "The remaining notes are on the crystal's structure and ground state.", "Learned potentials relaxed some other structures of this formula and put them higher, and DFT didn't calculate them, so one may still be lower."]}, "run_times": {"this_property": ["Our DFT code, r²SCAN single point with density of states (14 atoms, 84 k-points, 560-point k-mesh for the density of states): 22 s on 16 vCPUs (AMD EPYC)."]}}